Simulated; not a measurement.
{"formula": "BiIrS", "space_group": "P2_13", "property": "self-trapping of a carrier as a small polaron", "of": {"carrier": "hole"}, "method": {"name": "r²SCAN supercell at one k-point, searched from several distortions in PBEsol, with the carrier's self-interaction avoided by taking its energy from an orbital of the distorted, neutral cell and its forces from a run with a twentieth of it", "program": "VASP 6.6.1, with our DFT code for the permittivities", "known_error": "In 34 cases in oxides and halides, of which only three were free holes, it agreed with measurement on whether a carrier traps itself."}, "notes": ["A starting distortion around a single atom was calculated for Ir, Bi and S. Much of the valence-band top lies on Ir.", "The values leave out spin–orbit coupling.", "The remaining notes are on the crystal's structure and ground state.", "Without spin–orbit coupling, the gap in r²SCAN of a compound of Pb, Bi or Po can be far wider than the real one, as it is in PbTe and Bi₂Te₃.", "With spin–orbit coupling a gap in r²SCAN is usually too narrow, so it needn't be nearer the real one than the gap without."], "values": {"trapping_energy_eV": 0.0}, "structure": {"cell": {"a": 6.185}, "sites": [["Bi", "4a", 0.3711, 0.3711, 0.3711], ["Ir", "4a", 0.0217, 0.0217, 0.0217], ["S", "4a", 0.6175, 0.6175, 0.6175]], "relaxed_in": "r²SCAN", "starting_structure": "a calculated one from the Materials Project"}, "ground_state": {"method": "r²SCAN", "program": "our DFT code", "energy_above_hull_meV_per_atom": 0, "magnetic_order": "none"}, "notes_on_the_results": {"notes": ["The supercell has 48 atoms, and its images lie 10.7 Å apart. In that cell, at one mean-value k-point, away from Γ, VASP relaxed four starting distortions with PBEsol, in which none bound the hole, and then the likeliest of them with r²SCAN. In r²SCAN, at that k-point, the undistorted cell's highest filled orbital is 55% on Ir, 27% on Bi and 18% on S, counting only what lies within spheres about the atoms.", "No self-trapped hole was found. From the likeliest starting structure it spread too far to count as localised in both functionals, even when the forces that it exerts on the atoms were artificially increased. So the trapping energy is given as 0. A large polaron, wider than the cell, isn't ruled out."]}, "run_times": {"this_property": ["Our DFT code, r²SCAN single point (12 atoms, 54 k-points): 10 s on 4 vCPUs (AMD EPYC).", "Our DFT code, r²SCAN DFPT Γ-point phonons, permittivity and Born charges with their ground state (12 atoms, 5×5×5 k-mesh, further k-points of its own for the field's response): 46 s on 16 vCPUs (AMD EPYC)."]}}